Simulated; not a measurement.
{"formula": "BaCu2Al5", "space_group": "Immm", "property": "electric field gradients and quadrupole couplings", "method": {"name": "r²SCAN", "program": "dft", "known_error": "In our tests on 74 crystals, 83 quadrupole couplings of various elements lay typically 10% from the measured ones, and within 25% four times in five, though small ones can be far off."}, "notes": ["The gradients are for atoms at rest. Vzz is the tensor's principal value of largest size. A coupling is the size of eQVzz/h, for the isotope's tabulated quadrupole moment Q (Stone, IAEA, INDC(NDS)-0833, 2021). A site's number counts its element's sites in the structure's order."], "caution": "Some of these results are doubtful; see the notes after them.", "structure": {"cell": {"a": 4.109, "b": 7.247, "c": 10.049}, "sites": [["Ba", "2a", 0, 0, 0], ["Cu", "4j", 0.5, 0, 0.2649], ["Al", "2d", 0.5, 0, 0.5], ["Al", "8l", 0, 0.1846, 0.3416]], "relaxed_in": "r²SCAN", "starting_structure": "a calculated one from the Alexandria database"}, "values": {"sites": {"Ba": {"Vzz_1e21_V_per_m2": 7.57, "asymmetry": 0.32, "isotope": "137Ba", "quadrupole_coupling_size_MHz": 43.2, "highest_NQR_line_MHz": 22.0}, "Cu": {"Vzz_1e21_V_per_m2": 0.63, "asymmetry": 0.82, "Vzz_axis": "along b", "isotope": "63Cu", "quadrupole_coupling_size_MHz": 3.38, "highest_NQR_line_MHz": 1.87}, "Al1": {"Vzz_1e21_V_per_m2": -3.59, "asymmetry": 0.15, "isotope": "27Al", "quadrupole_coupling_size_MHz": 12.7, "highest_NQR_line_MHz": 3.81}, "Al2": {"Vzz_1e21_V_per_m2": -1.93, "asymmetry": 0.76, "isotope": "27Al", "quadrupole_coupling_size_MHz": 6.84, "highest_NQR_line_MHz": 1.88}}}, "ground_state": {"method": "r²SCAN", "program": "dft", "energy_above_hull_meV_per_atom": 0, "magnetic_order": "none"}, "notes_on_the_results": {"notes": ["By Löwdin's projections, Cu's d orbitals hold 9.68 electrons, and dxy + dx²−y² − (dxz + dyz)/2 − dz² is +0.01, with z along the axis of Vzz. These counts move charge from anions to cations, so they compare only between sites with like neighbours, and to about 0.03 electron. A positive imbalance makes Vzz more positive, but uneven p orbitals, which aren't counted, often outweigh it.", "At Ba, Al1 and Al2, a coarser mesh of k-points may change the gradient by up to a quarter, or by 0.04 × 10²¹ V/m² where it is small.", "Where the asymmetry is near 1, Vzz's sign and axis say little."]}, "run_times": {"this_property": ["r²SCAN single point with electric field gradients, 2 runs (8 atoms): 11 s (1,536 k-points) and 16 s (2,560 k-points) on 16 vCPUs (AMD EPYC).", "r²SCAN single point (8 atoms, 576 k-points): 20 s on 4 vCPUs (AMD EPYC).", "Together these used 8.5 vCPU-minutes."]}}